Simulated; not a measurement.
{"formula": "KAgMnBr6", "space_group": "P312", "property": "Bader charges", "method": {"name": "r²SCAN+U+rVV10 (U = 1.7 eV on Mn), with Bader's analysis of the density", "program": "our DFT code", "known_error": "In our tests on over 100 crystals, our DFT code's and VASP's mean charges of an element differed by 0.01 e in the median, and by about 0.3 e at most, in perchlorates, where our DFT code's match a calculation with all the electrons."}, "notes": ["A Bader charge is not an oxidation state: in a salt it's usually smaller, and in an alloy it also counts how the atoms share the space.", "Our own script averages the atoms' charges, and gives any maximum of the density on a bond between two like atoms of a non-metal or metalloid to those atoms.", "The remaining notes are on the crystal's structure and ground state.", "r²SCAN+U+rVV10 can choose the wrong magnetic order, or give one to a crystal that really has none."], "caution": "The crystal's structure or ground state is in some doubt; see the notes after the results.", "structure": {"cell": {"a": 6.861, "c": 6.97}, "sites": [["K", "1a", 0, 0, 0], ["Ag", "1d", "1/3", "2/3", 0.5], ["Mn", "1f", "2/3", "1/3", 0.5], ["Br", "6l", 0.3773, 0.0035, 0.7221]], "relaxed_in": "r²SCAN+U+rVV10 (U = 1.7 eV on Mn)", "starting_structure": "a calculated one from the Alexandria database"}, "values": {"mean_charges_e": {"K": 0.85, "Ag": 0.73, "Mn": 1.38, "Br": -0.5}, "mean_basin_volumes_Å3": {"K": 22.0, "Ag": 16.6, "Mn": 11.6, "Br": 38.3}}, "ground_state": {"method": "r²SCAN+U+rVV10", "program": "our DFT code", "energy_above_hull_meV_per_atom": 94, "magnetic_order": "antiferromagnetic"}, "notes_on_the_results": {"notes": ["The remaining notes are on the crystal's structure and ground state.", "The crystal has moments on Ag, which has no U, and in our tests on such compounds so narrow a gap in r²SCAN+U+rVV10 was typically a seventh of HSE06's."]}, "run_times": {"this_property": ["Our DFT code, r²SCAN+U+rVV10 single point with Bader charges (18 atoms, 196 k-points, spin-polarised): 57 s on 16 vCPUs (Intel Xeon)."]}}